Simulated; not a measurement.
{"material": "amorphous Zn₇₈W₁₅In₇ oxide", "family": "amorphous oxide semiconductors", "design": {"base": "Zn", "second": "In", "second_percent": 7, "third": "W", "third_percent": 15, "fourth": null, "fourth_percent": 0}, "nominal_atomic_percent": {"In": 3.0, "O": 57.17, "W": 6.42, "Zn": 33.4}, "method": "One cell of this glass, which learned potentials quenched from the melt and DFT then relaxed. One cell's values scatter about the glass's. Springs kept the hot anions from pairing. So fast a quench leaves more disorder than a real glass has, and the composition may really crystallise or unmix. VASP then calculated the cells in r²SCAN+rVV10 at one k-point, without spin. A cell counts as relaxed if no force is over 0.15 eV/Å. A learned potential proposes how the ions follow a strain or a field, and directions in which it slides are pinned. That can leave one cell's modulus a fifth too high. The moduli are Voigt's averages, an upper bound. Neighbours are counted within 1.32 times the cation's usual distance to its three nearest anions, and their means are over the cations. The mean bond length averages each kind of bond's median. The formation energy is from the elements' crystals and molecules, whose runs had their own cutoff and k-meshes, with no correction. The electrons' responses are plain r²SCAN's. ε∞ is from our DFT code, by perturbation theory on a 3×3×3 mesh, with the cells as VASP had relaxed them. The ions' part of κ is VASP's, with Born charges from a finite field at one k-point. The spectrum is VASP's, of independent electrons on a 3×3×3 mesh, with the empty bands raised by HSE06's shift. Tauc's line is fitted where α is 30,000 to 200,000 per cm, and no gap is given where it ends well below the cells' lowest transitions. The index is at 633 nm, from our DFT code's ε∞, with that spectrum's dispersion.", "check_against_measurements": {"summary": "Against measurements on dense films and bulk glasses of oxides and oxynitrides, this method's mean error, and its root-mean-square error in a change, were: density 1% low and 5% (45 cases); Young's modulus 18% low and 21% (29 cases); index 1% high and 3% (34 cases); dielectric constant κ 3% low and 37% (76 cases); Tauc gap 13% low and 23% (31 cases, and 1 with no value). Over amorphous materials of all sorts, they were 1% high and 2% for 50 bond lengths, and 1% high and 13% for 53 coordination numbers. No formation energy or thermal conductivity was compared. Those cases had ε∞ from VASP's finite field at one k-point, so the index and κ with our DFT code's ε∞ haven't been compared with measurements.", "properties": {"density": {"bar": "met", "least_change_taken_as_resolved": "12%"}, "Young's modulus": {"bar": "missed, with an error in a change of 21% (23% among films), against a bar of 11% and 64% for predicting no change", "least_change_taken_as_resolved": "26%"}, "refractive index": {"bar": "missed, with an error in a change of 4.1% among films, against a bar of 3.5% and 19% for predicting no change", "least_change_taken_as_resolved": "7%"}, "dielectric constant κ": {"bar": "missed, with an error in a change of 37% (45% among films), against a bar of 15% and 90% for predicting no change", "least_change_taken_as_resolved": "57%"}, "mean bond length": {"bar": "missed, with an error in a change of 2.7% among films, against a bar of 2% and 22% for predicting no change", "least_change_taken_as_resolved": "4%"}, "mean coordination number": {"bar": "missed, with an error in a change of 13% (15% among films), against a bar of 10% and 69% for predicting no change", "least_change_taken_as_resolved": "17%"}}}, "atoms_in_the_cell": {"In": 4, "O": 58, "W": 6, "Zn": 34}, "density_g_per_cm3": 6.27, "youngs_modulus_gpa": 79.96, "mean_coordination": 4.591, "mean_bond_length_angstrom": 1.986, "formation_energy_ev_per_atom": -1.744, "static_dielectric_constant": 15.648, "refractive_index": 2.118, "bulk_modulus_gpa": 102.064, "shear_modulus_gpa": 29.195, "electronic_dielectric_constant": 4.266, "hse06_gap_between_levels_at_gamma_ev": 3.102, "failures": [], "structure_from_the_learned_potential": {"cubic_cell_side_angstrom": 10.804, "positions_angstrom": {"In": [[2.253, 9.225, 0.943], [5.695, 6.679, 7.603], [7.952, 10.393, 10.148], [8.871, 2.043, 4.375]], "O": [[1.386, 1.888, 0.463], [6.659, 1.177, 10.574], [6.707, 6.086, 5.8], [5.61, 4.77, 9.001], [0.356, 9.388, 4.691], [8.544, 0.129, 3.297], [3.016, 10.059, 4.452], [0.126, 6.68, 4.956], [4.664, 4.927, 3.801], [3.618, 0.243, 8.037], [9.15, 1.109, 9.014], [0.947, 0.825, 8.969], [7.912, 4.069, 0.408], [3.441, 10.664, 0.007], [8.31, 4.098, 8.24], [8.378, 8.433, 5.687], [4.066, 5.293, 7.032], [5.002, 8.55, 6.82], [3.626, 7.405, 4.148], [4.146, 2.308, 5.232], [10.432, 3.462, 9.992], [1.836, 4.297, 4.85], [5.124, 0.054, 2.629], [7.626, 6.78, 8.466], [7.927, 2.938, 2.684], [8.077, 5.517, 3.19], [0.558, 5.146, 7.301], [2.379, 1.582, 3.195], [6.298, 8.3, 3.734], [4.18, 8.458, 1.45], [9.293, 8.267, 2.818], [2.944, 3.037, 7.739], [7.156, 3.109, 5.206], [10.211, 9.135, 7.813], [9.437, 9.165, 0.142], [0.122, 6.42, 9.63], [4.85, 7.527, 9.53], [10.78, 1.323, 3.856], [9.309, 0.738, 6.058], [4.672, 5.989, 1.09], [10.425, 3.72, 2.453], [5.217, 2.893, 2.099], [1.393, 0.656, 5.972], [6.407, 9.231, 0.409], [3.918, 3.069, 10.168], [9.804, 5.925, 1.138], [7.221, 9.761, 8.273], [2.076, 8.116, 7.174], [6.504, 0.079, 5.384], [9.637, 1.072, 0.764], [2.739, 5.44, 9.482], [1.592, 7.346, 1.86], [9.727, 3.985, 5.299], [0.971, 10.1, 2.37], [6.286, 1.541, 7.78], [7.112, 6.753, 0.472], [2.243, 4.658, 1.621], [1.705, 8.582, 9.855]], "W": [[8.924, 4.527, 1.928], [10.674, 1.732, 10.246], [0.371, 4.988, 5.548], [5.427, 7.537, 0.392], [1.415, 0.251, 4.115], [3.835, 4.268, 8.718]], "Zn": [[1.767, 6.842, 8.595], [6.84, 2.397, 1.16], [8.091, 7.308, 4.084], [9.804, 10.248, 1.951], [6.253, 3.856, 3.593], [10.572, 8.383, 9.601], [4.308, 1.655, 3.34], [7.652, 4.529, 6.455], [0.376, 7.983, 3.203], [5.388, 10.369, 7.97], [6.454, 8.96, 5.644], [3.127, 6.184, 2.671], [5.413, 6.578, 4.407], [7.4, 5.333, 9.739], [3.783, 4.256, 5.38], [6.764, 10.405, 3.423], [9.975, 4.959, 8.803], [9.252, 9.924, 4.821], [0.354, 8.339, 6.307], [0.991, 5.893, 0.604], [3.047, 1.432, 6.597], [2.931, 1.388, 9.822], [8.432, 8.257, 7.648], [5.204, 0.013, 0.668], [7.542, 2.417, 8.939], [8.705, 7.622, 1.108], [4.07, 4.079, 1.114], [10.667, 0.34, 7.383], [3.325, 8.436, 5.749], [1.441, 2.97, 2.159], [5.854, 1.862, 5.938], [2.498, 9.642, 8.529], [7.757, 0.42, 7.051], [4.383, 9.102, 3.307]]}}, "structure_relaxed_by_dft": {"cubic_cell_side_angstrom": 10.767, "positions_angstrom": {"In": [[2.252, 9.185, 0.934], [5.658, 6.645, 7.576], [7.94, 10.354, 10.11], [8.842, 2.05, 4.365]], "O": [[1.387, 1.845, 0.488], [6.657, 1.182, 10.516], [6.68, 6.068, 5.765], [5.581, 4.754, 8.957], [0.362, 9.363, 4.67], [8.524, 0.145, 3.282], [3.031, 10.052, 4.466], [0.106, 6.662, 4.931], [4.628, 4.924, 3.76], [3.598, 0.24, 7.994], [9.154, 1.095, 8.971], [0.966, 0.796, 8.954], [7.9, 4.039, 0.393], [3.435, 10.613, 10.755], [8.287, 4.059, 8.198], [8.362, 8.389, 5.68], [4.029, 5.279, 7.004], [4.976, 8.516, 6.804], [3.585, 7.392, 4.133], [4.13, 2.313, 5.208], [10.439, 3.464, 9.964], [1.813, 4.264, 4.793], [5.118, 0.067, 2.605], [7.6, 6.722, 8.41], [7.915, 2.932, 2.678], [8.018, 5.493, 3.184], [0.601, 5.13, 7.279], [2.393, 1.574, 3.183], [6.275, 8.275, 3.715], [4.177, 8.44, 1.453], [9.261, 8.25, 2.841], [2.898, 3.033, 7.702], [7.115, 3.099, 5.185], [10.164, 9.107, 7.801], [9.42, 9.147, 0.167], [0.092, 6.392, 9.587], [4.835, 7.528, 9.491], [10.755, 1.356, 3.837], [9.267, 0.742, 6.026], [4.655, 5.967, 1.077], [10.399, 3.731, 2.479], [5.216, 2.888, 2.081], [1.363, 0.66, 5.964], [6.417, 9.206, 0.436], [3.916, 3.039, 10.122], [9.776, 5.929, 1.152], [7.193, 9.713, 8.251], [2.05, 8.089, 7.148], [6.473, 0.068, 5.359], [9.566, 1.092, 0.763], [2.714, 5.424, 9.483], [1.591, 7.316, 1.843], [9.665, 3.979, 5.323], [0.982, 10.076, 2.359], [6.253, 1.517, 7.764], [7.097, 6.722, 0.463], [2.234, 4.634, 1.604], [1.7, 8.528, 9.823]], "W": [[8.898, 4.522, 1.916], [10.647, 1.724, 10.224], [0.368, 4.972, 5.527], [5.414, 7.515, 0.396], [1.415, 0.26, 4.106], [3.802, 4.25, 8.691]], "Zn": [[1.747, 6.802, 8.553], [6.845, 2.361, 1.17], [8.078, 7.248, 4.097], [9.785, 10.231, 1.946], [6.236, 3.862, 3.573], [10.534, 8.352, 9.586], [4.315, 1.66, 3.329], [7.649, 4.517, 6.416], [0.385, 7.948, 3.193], [5.359, 10.317, 7.941], [6.433, 8.918, 5.629], [3.108, 6.148, 2.662], [5.379, 6.568, 4.38], [7.372, 5.295, 9.711], [3.761, 4.251, 5.349], [6.754, 10.351, 3.391], [9.923, 4.933, 8.764], [9.216, 9.879, 4.793], [0.329, 8.322, 6.286], [1.0, 5.859, 0.577], [3.03, 1.431, 6.559], [2.928, 1.366, 9.751], [8.41, 8.211, 7.636], [5.193, 0.026, 0.646], [7.515, 2.402, 8.922], [8.659, 7.615, 1.133], [4.063, 4.059, 1.098], [10.617, 0.363, 7.369], [3.296, 8.424, 5.734], [1.43, 2.955, 2.172], [5.824, 1.854, 5.928], [2.464, 9.611, 8.494], [7.726, 0.403, 7.021], [4.363, 9.09, 3.301]]}}, "run_times": ["melt and quench on the learned potential PET-MAD-S 1.6, 6 runs (100 to 102 atoms): 8,297 to 13,241 s each on 4 vCPUs (AMD EPYC).", "r²SCAN response to a field in our DFT code, 4 runs (100 to 102 atoms): 30 to 32 s each on one H100."]}